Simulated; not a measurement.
{"material": "amorphous Ga₁₂Te₈₈", "nominal_atomic_percent": {"Ga": 12.0, "Te": 88.0}, "how_its_cells_were_made": "A learned potential (a NEP) cooled 6 melts of about 100 atoms (starting temperature 1200 K) at 0.7 K/ps, under 0.3 GPa, and another, PET-MAD, annealed them. VASP, in r²SCAN+rVV10 without spin, then relaxed each glass's atoms and volume at 0 K. The melts were cooled under a load, which was chosen to bring six trial glasses near their measured densities. So fast a quench leaves more disorder than a real glass has, and the composition may really crystallise or unmix.", "cell": "Number 6 of 6. One cell's values scatter about the glass's.", "atoms_in_the_cell": {"Ga": 12, "Te": 88}, "structure": {"method": "A learned potential's quench, last relaxed in r²SCAN+rVV10 by our DFT code.", "cubic_cell_side_angstrom": 15.244, "positions_angstrom": {"Ga": [[8.18, 3.48, 0.93], [9.54, 4.96, 9.05], [11.39, 1.13, 0.53], [2.03, 10.81, 4.33], [4.57, 0.16, 5.71], [10.63, 11.72, 10.8], [14.49, 12.61, 11.53], [12.05, 11.14, 14.13], [13.15, 11.01, 8.19], [1.69, 14.39, 2.38], [7.95, 2.02, 6.75], [4.25, 1.54, 1.87]], "Te": [[2.77, 11.39, 11.65], [12.87, 5.72, 12.11], [0.21, 0.83, 0.96], [9.05, 4.44, 6.49], [13.29, 13.63, 8.17], [12.18, 4.04, 6.47], [11.83, 2.62, 2.68], [10.2, 2.37, 12.4], [7.37, 5.74, 10.34], [9.81, 13.45, 3.12], [14.21, 6.25, 3.9], [2.24, 4.91, 2.26], [13.17, 7.15, 7.76], [8.19, 1.26, 4.22], [5.1, 14.37, 13.42], [0.62, 7.62, 14.25], [3.25, 12.97, 0.88], [8.59, 8.22, 5.87], [2.92, 6.61, 4.42], [14.57, 10.15, 10.31], [8.82, 1.14, 0.06], [8.37, 11.07, 5.04], [0.87, 9.36, 6.21], [0.02, 5.67, 8.88], [1.76, 7.16, 11.7], [5.66, 2.85, 13.28], [7.07, 2.14, 10.97], [2.71, 1.02, 4.01], [13.55, 10.21, 5.76], [2.4, 2.35, 0.12], [5.38, 10.99, 14.06], [6.44, 14.32, 4.18], [7.39, 14.58, 11.93], [14.44, 3.79, 2.63], [11.91, 9.7, 11.94], [0.11, 12.51, 3.42], [4.37, 11.75, 5.13], [14.59, 1.39, 8.66], [7.17, 5.02, 14.28], [8.24, 7.28, 1.27], [7.21, 11.1, 0.84], [11.95, 9.13, 0.67], [0.87, 11.05, 0.46], [6.04, 9.51, 8.05], [10.53, 12.59, 6.14], [9.77, 5.12, 2.2], [9.03, 0.55, 8.69], [7.57, 13.43, 7.96], [5.67, 14.66, 1.05], [11.86, 1.27, 6.37], [6.04, 3.39, 2.61], [14.64, 5.15, 14.17], [3.77, 4.22, 5.79], [8.46, 11.63, 12.17], [1.98, 10.61, 9.05], [10.98, 7.12, 9.39], [14.2, 12.66, 14.17], [3.3, 13.63, 7.22], [3.78, 7.97, 8.12], [15.21, 14.03, 5.86], [10.82, 7.84, 4.41], [4.47, 8.26, 11.44], [5.4, 1.98, 7.39], [0.5, 2.13, 10.99], [9.77, 8.2, 14.37], [10.43, 5.32, 13.26], [10.52, 10.69, 8.38], [15.11, 3.69, 6.97], [5.27, 8.2, 14.06], [12.2, 13.85, 10.89], [10.03, 12.79, 14.35], [5.61, 5.85, 7.04], [3.69, 4.25, 9.91], [12.73, 1.71, 13.61], [13.44, 0.5, 4.26], [2.47, 9.15, 2.3], [10.22, 10.35, 2.88], [5.87, 7.44, 4.57], [5.68, 10.03, 2.96], [11.92, 13.84, 1.33], [5.18, 13.54, 9.32], [11.11, 2.95, 9.79], [14.92, 8.39, 2.21], [3.43, 4.82, 12.59], [7.46, 8.52, 10.3], [1.51, 13.85, 11.33], [4.67, 5.22, 0.85], [3.09, 1.58, 10.22]]}}, "density": {"method": "The volume that VASP's r²SCAN+rVV10 gave after the learned potential's quench.", "known_error": "It was about 4% under the measured density in 32 chalcogenide glasses and films.", "g_per_cm3": 5.66}, "thermal_conductivity": {"method": "Calculated by the harmonic theory of Allen and Feldman, in r²SCAN+rVV10 without spin, by our plane-wave PAW DFT code. That relaxed the cell's atoms again at its volume, to 0.003 eV/Å, and found its force constants by perturbation theory, at 420 eV and Γ. They were interpolated to 4×4×4 wavevectors. The long-ranged forces of the Born charges are left out in this cell, and the levels there are smeared by 0.05 eV. A mode's diffusivity sums its couplings to the others by the heat flux, and we gave that sum's delta function a Gaussian's standard deviation of 0.27 meV, which is four spacings of the lower half of the modes. The modes have Bose–Einstein statistics, and the structure is frozen at every temperature. Anharmonicity, the long free paths of sound waves, any electrons' heat and a film's interfaces are left out.", "known_error": "It usually reads low, and it failed its check on changes. For about 35 chalcogenide glasses and films at room temperature, it gave a median of about 0.75 of the measured value, and 0.6 to 1.15 for eight in ten. Most bulk selenides read about 0.7, as did Ge₂Sb₂Te₅, the best-measured film, while one laboratory's films and two Te-rich glasses mostly read high. It followed the changes among bulk Ge–Ga–Se glasses, but among like tellurides it did worse than assuming none. Other temperatures are unchecked, and many such glasses soften or crystallise below 600 K.", "at_300_k_w_per_m_k": 0.134, "along_x_y_and_z_at_300_k_w_per_m_k": [0.132, 0.13, 0.139], "by_temperature_w_per_m_k": {"100 K": 0.127, "150 K": 0.131, "200 K": 0.132, "250 K": 0.133, "300 K": 0.134, "400 K": 0.134, "500 K": 0.134, "600 K": 0.134}, "notes_on_the_results": {"cautions": ["Its response to a field was very uneven, or off by over 10% by the program's estimate, so it was run again without the field."]}}, "run_times": ["r²SCAN+rVV10 relaxation, perturbation theory with a field and Allen–Feldman sums in our DFT code (100 atoms): 4,592 s on 16 vCPUs (AMD EPYC).", "r²SCAN+rVV10 relaxation, perturbation theory and Allen–Feldman sums in our DFT code (100 atoms): 5,053 s on 16 vCPUs (AMD EPYC)."]}